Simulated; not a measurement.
{"material": "ZrO2 with In on 6.25% of the cation sites and compensating vacancies on 1.56% of the O sites, stress-free", "series": ["ZrO2 with 2 X on cation sites and 1 anion vacancy, in a cell of 32 formula units, stress-free: the element X changes", "Fluorite oxides with 2 In on cation sites and 1 anion vacancy, in a cell of 32 formula units, stress-free: the host changes", "ZrO2 with 2n In on cation sites and n anion vacancies, in a cell of 32 formula units, stress-free: the number n changes"], "method": "Plane-wave PAW DFT in our DFT code, with static nuclei, in a neutral periodic cell of 32 formula units, Zr30In2O63. Structures were searched with the learned potential PET-MAD, which also proposed the steps, and relaxed on r²SCAN+rVV10's forces at the k-point (¼, ¼, ¼). Values in r²SCAN, PBEsol and LDA are each relaxed again in that functional, on its own lattice, and HSE06's are single points on the r²SCAN+rVV10 structures. Energies, gaps and charges are taken on four k-points that include Γ, after a search for lower electronic states, which also tries spin in the main method, and in the others if the gap is narrow. A gap is between the last filled and the first empty level there, a defect's included. The smooth cutoff is centred at 570 eV, or 510 eV in HSE06. The cell's edges are free and its angles held. The polar phase's long axis is a, its polar and spacer layers alternate along b, and its polar axis is c. Space groups are those of the pure oxides. The starting state was tested for a plateau by relaxing its atoms further, towards 0.001 eV/Å, and then its cell if they moved, and any fall of over 0.5 meV per formula unit was kept. The reversed states and any minimum on a route weren't tested so. The cations are in one fixed quasi-random arrangement. Coordinations are Hoppe's effective ones, with their weighted bond lengths. The dopants' and vacancies' sites aren't searched again in the reversed state, so it can differ in energy. Uniform reversal is a climbing elastic band on which the rows of anions along c are held in step, as is the ions' net shift along a and b. The atoms are otherwise free. A barrier is its top over the starting state. That top wasn't tested for a second unstable direction, so a lower way may lie beside it. The polarisation is half the charge that a reversal moves along c, by Berry phases. Those phases, and the images' and the reversed state's energies, are at (¼, ¼, ¼). The steepest slope is the field along c at which the band's own path would run downhill throughout. Nothing is relaxed in a field, so it only estimates the intrinsic coercive field. Real films switch by nuclei and moving walls, at lower fields. The free path holds no atoms, and its barrier depends on the cell's size. It was searched with PET-MAD, on which its way between the saddles rests. The other methods have only the saddle that is highest in the main one.", "known_errors": ["The checks against measurements give mean differences, for r²SCAN+rVV10 unless another method is named. Our marks were set beforehand. A value's is in brackets, and changes between compositions or stresses have to be within 50% of their size, with 80% going the right way.", "The polarisation by the tetragonal route, against spontaneous ones inferred from Y-doped HfO2 films: 12% off on 3 values (mark 20%). This met our marks.", "That polarisation, against √3 times the remanent one of (111) HfO2 films with Ce, Y or Zr: 2.1 times as large on 5 values (mark 20%); the changes are 46% off; 2 of 2 go the right way. This missed our marks. A remanent value counts only the part of a film that is polar and switches.", "The steepest slope of a uniform reversal's energy against its polarisation, on the route where it's least, against the coercive fields along c of (111) HfO2 films with Ce, Y or Zr: 7.7 times as large on 5 values (mark 50%). This missed our marks. Films switch by nuclei and moving walls.", "Barriers have no measured values. Other dopants weren't checked, nor the effects of vacancies or strain.", "VASP's r²SCAN+rVV10 differs by 4% on 22 barriers (of 74 meV per formula unit on average).", "In undoped crystals, on 24 barriers (of 106 meV per formula unit on average), the differences from the RPA are 5% for r²SCAN+rVV10, 7% for r²SCAN, 5% for PBEsol, 9% for LDA and 12% for HSE06.", "The free path is searched twice, the second time harder, and the lower sound one is kept. ", "Our DFT code warns that the Berry phases' mesh is coarse, but 2×2×4 k-points changed 15 polarisations by 0.3% at most.", "Another quasi-random arrangement of the dopants changed 48 uniform barriers by 11% on average, and 37 meV per formula unit at most."], "starting_state": {"r²SCAN+rVV10": {"a_b_c_A": [5.269, 5.069, 5.1], "volume_per_cation_site_A3": 34.05, "by_element": {"In": {"coordination": 6.2, "bond_A": 2.186, "bader_charge_e": 2.0}, "Zr": {"coordination": 6.7, "bond_A": 2.144, "bader_charge_e": 2.69}, "O": {"coordination": 3.4, "bond_A": 2.145, "bader_charge_e": -1.34}}, "mean_anion_shifts_from_fluorite_A": {"tetragonal_along_a": 0.342, "polar_along_c": 0.267, "antipolar_along_c": 0.262}}, "gap_eV": {"r²SCAN+rVV10": 3.84, "HSE06": 4.95}}, "uniform_reversal": {"by the tetragonal structure": {"motion": "The threefold oxygens go back through their fluorite sites, and the same layers end polar.", "barrier_meV_per_formula_unit": {"r²SCAN+rVV10": 30.0, "r²SCAN": 30.2, "PBEsol": 29.9, "HSE06": 30.3}, "polarisation_uC_per_cm2": {"r²SCAN+rVV10": 49.5, "r²SCAN": 47.7, "PBEsol": 50.2, "LDA": 51.9}, "steepest_slope_as_a_field_there_and_back_MV_per_cm": {"r²SCAN+rVV10": [8.1, 8.8], "r²SCAN": [7.8, 8.6], "PBEsol": [8.0, 8.6], "LDA": [7.6, 8.3]}, "reversed_state's_energy_meV_per_formula_unit": {"r²SCAN+rVV10": 0.7, "r²SCAN": 0.9, "PBEsol": 1.1, "LDA": 1.3}, "r²SCAN+rVV10": {"tetragonal_minimum": "yes", "anions'_mean_travel_against_the_cations_A": 0.542, "effective_charge_of_an_anion_over_that_travel_e": -1.97, "images": {"charge_switched_uC_per_cm2": [0.0, 6.5, 12.9, 19.5, 25.0, 36.3, 48.4, 61.7, 74.0, 79.4, 85.9, 92.4, 99.0], "energy_meV_per_formula_unit": [0.0, 5.1, 15.8, 24.7, 27.0, 19.4, 12.4, 20.9, 30.2, 27.7, 18.1, 6.3, 0.7], "largest_force_left_eV_per_A": 0.04}}, "top": {"r²SCAN+rVV10": {"a_b_c_A": [5.235, 5.093, 5.105], "volume_per_cation_site_A3": 34.03, "by_element": {"In": {"coordination": 5.9, "bond_A": 2.191, "bader_charge_e": 2.0}, "Zr": {"coordination": 6.4, "bond_A": 2.138, "bader_charge_e": 2.69}, "O": {"coordination": 3.2, "bond_A": 2.14, "bader_charge_e": -1.34}}, "mean_anion_shifts_from_fluorite_A": {"tetragonal_along_a": 0.295, "polar_along_c": -0.129, "antipolar_along_c": -0.097}}, "gap_eV": {"r²SCAN+rVV10": 3.91, "HSE06": 4.99}}}, "with the layers changing roles": {"motion": "The spacer layers turn polar as the polar ones turn into spacers. Halfway is the Pbcn structure, or the tetragonal one where the antipolar shift vanishes.", "barrier_meV_per_formula_unit": {"r²SCAN+rVV10": 35.4, "r²SCAN": 34.8, "PBEsol": 35.7, "HSE06": 35.5}, "polarisation_uC_per_cm2": {"r²SCAN+rVV10": 49.6, "r²SCAN": 47.7, "PBEsol": 50.2, "LDA": 52.1}, "steepest_slope_as_a_field_there_and_back_MV_per_cm": {"r²SCAN+rVV10": [8.1, 8.0], "r²SCAN": [8.0, 7.2], "PBEsol": [8.1, 7.7], "LDA": [8.7, 7.4]}, "reversed_state's_energy_meV_per_formula_unit": {"r²SCAN+rVV10": 9.4, "r²SCAN": 9.3, "PBEsol": 10.6, "LDA": 11.7}, "antipolar_shift_near_halfway_A": {"r²SCAN+rVV10": 0.0, "r²SCAN": 0.01, "PBEsol": 0.0, "LDA": 0.0}, "r²SCAN+rVV10": {"anions'_mean_travel_against_the_cations_A": 0.545, "effective_charge_of_an_anion_over_that_travel_e": -1.96, "images": {"charge_switched_uC_per_cm2": [0.0, 5.7, 10.5, 15.1, 20.9, 28.8, 37.1, 47.0, 58.3, 66.7, 75.1, 81.6, 87.8, 93.6, 99.2], "energy_meV_per_formula_unit": [0.0, 4.1, 12.1, 19.5, 27.2, 20.6, 14.8, 20.1, 31.0, 35.5, 32.2, 23.3, 13.8, 9.4], "largest_force_left_eV_per_A": 0.07}}, "top": {"r²SCAN+rVV10": {"a_b_c_A": [5.247, 5.092, 5.102], "volume_per_cation_site_A3": 34.08, "by_element": {"In": {"coordination": 6.0, "bond_A": 2.187, "bader_charge_e": 2.01}, "Zr": {"coordination": 6.3, "bond_A": 2.136, "bader_charge_e": 2.69}, "O": {"coordination": 3.2, "bond_A": 2.139, "bader_charge_e": -1.34}}, "mean_anion_shifts_from_fluorite_A": {"tetragonal_along_a": 0.301, "polar_along_c": -0.137, "antipolar_along_c": 0.112}}, "gap_eV": {"r²SCAN+rVV10": 4.04, "HSE06": 5.12}}}, "across the cation planes": {"motion": "The threefold oxygens go on through a plane of cations, by the Pbcm structure. That moves charge the opposite way to the other two routes.", "barrier_meV_per_formula_unit": {"r²SCAN+rVV10": 145.5, "r²SCAN": 155.3, "PBEsol": 147.4, "LDA": 147.2, "HSE06": 174.3}, "polarisation_uC_per_cm2": {"r²SCAN+rVV10": 67.2, "r²SCAN": 68.4, "PBEsol": 67.0, "LDA": 67.2}, "steepest_slope_as_a_field_there_and_back_MV_per_cm": {"r²SCAN+rVV10": [16.5, 14.5], "r²SCAN": [17.2, 15.2], "PBEsol": [16.9, 15.0], "LDA": [17.2, 15.0]}, "reversed_state's_energy_meV_per_formula_unit": {"r²SCAN+rVV10": 11.1, "r²SCAN": 11.0, "PBEsol": 10.9, "LDA": 12.0}, "r²SCAN+rVV10": {"anions'_mean_travel_against_the_cations_A": 0.719, "effective_charge_of_an_anion_over_that_travel_e": -2.02, "images": {"charge_switched_uC_per_cm2": [0.0, 7.9, 18.7, 32.5, 49.1, 67.3, 85.3, 101.6, 115.8, 126.7, 134.5], "energy_meV_per_formula_unit": [0.0, 7.9, 37.7, 84.9, 127.4, 145.5, 128.0, 86.1, 43.3, 18.1, 11.1], "largest_force_left_eV_per_A": 0.07}}, "top": {"r²SCAN+rVV10": {"a_b_c_A": [5.292, 5.026, 5.023], "volume_per_cation_site_A3": 33.4, "by_element": {"In": {"coordination": 5.9, "bond_A": 2.164, "bader_charge_e": 2.0}, "Zr": {"coordination": 6.1, "bond_A": 2.125, "bader_charge_e": 2.67}, "O": {"coordination": 3.1, "bond_A": 2.115, "bader_charge_e": -1.34}}, "mean_anion_shifts_from_fluorite_A": {"tetragonal_along_a": 0.349, "polar_along_c": 0.616, "antipolar_along_c": 0.616}}, "gap_eV": {"r²SCAN+rVV10": 3.78, "HSE06": 4.82}}}}, "easiest_uniform_route": {"r²SCAN+rVV10": "by the tetragonal structure", "r²SCAN": "by the tetragonal structure", "PBEsol": "by the tetragonal structure", "HSE06": "by the tetragonal structure"}, "lowest_free_path_found": {"search": "PET-MAD relaxed 14 paths, towards 3 reversed states. The one that was kept, by its r²SCAN+rVV10 top, began as the route by the tetragonal structure, taken as a moving front. It has 3 high summits in PET-MAD, of which r²SCAN+rVV10 refined 1.", "barrier_meV_per_formula_unit": {"r²SCAN+rVV10": 28.9, "r²SCAN": 29.3, "PBEsol": 28.7, "LDA": 24.5, "HSE06": 29.5}, "r²SCAN+rVV10": {"barrier_eV_per_cell": 0.92, "barrier_over_the_lowest_uniform_one": 0.96, "rows_of_oxygen_at_the_top": {"under a fifth of the way": 0, "on their way": 8, "over four fifths of the way": 0}}, "top": {"r²SCAN+rVV10": {"a_b_c_A": [5.233, 5.093, 5.105], "volume_per_cation_site_A3": 34.01, "by_element": {"In": {"coordination": 6.0, "bond_A": 2.192, "bader_charge_e": 2.0}, "Zr": {"coordination": 6.4, "bond_A": 2.139, "bader_charge_e": 2.69}, "O": {"coordination": 3.3, "bond_A": 2.142, "bader_charge_e": -1.34}}, "mean_anion_shifts_from_fluorite_A": {"tetragonal_along_a": 0.293, "polar_along_c": -0.13, "antipolar_along_c": -0.096}}, "gap_eV": {"r²SCAN+rVV10": 3.94, "HSE06": 5.01}}}, "changes": {"from": "ZrO2, stress-free", "the barrier to uniform reversal by the tetragonal structure, in meV per formula unit": {"r²SCAN+rVV10": -12.2, "r²SCAN": -10.6, "PBEsol": -11.6, "HSE06": -10.8, "methods_agree_on_the_sign": "yes"}, "the barrier to uniform reversal with the layers changing roles, in meV per formula unit": "Not compared, as the two cases' bands pass by different structures halfway.", "the barrier to uniform reversal across the cation planes, in meV per formula unit": {"r²SCAN+rVV10": 16.4, "r²SCAN": 12.9, "LDA": 16.5, "HSE06": 10.5, "methods_agree_on_the_sign": "yes"}, "the barrier on the lowest free path found, in meV per formula unit": {"r²SCAN+rVV10": -13.3, "r²SCAN": -11.5, "PBEsol": -12.9, "LDA": -13.8, "HSE06": -11.4, "methods_agree_on_the_sign": "yes"}, "the polarisation that reverses by the tetragonal structure, in μC/cm²": {"r²SCAN+rVV10": -4.2, "r²SCAN": -4.0, "PBEsol": -4.3, "LDA": -4.5, "methods_agree_on_the_sign": "yes"}, "the polarisation that reverses across the cation planes, in μC/cm²": {"r²SCAN+rVV10": 0.7, "r²SCAN": 0.6, "PBEsol": 0.8, "LDA": 1.1, "methods_agree_on_the_sign": "yes"}}, "r²SCAN+rVV10_structure_at_the_top_by_the_tetragonal_structure": {"cell_A": [[10.471, 0.0, 0.0], [0.0, 10.186, 0.0], [0.0, 0.0, 10.21]], "fractional_positions": {"In": "0.9877 0.0124 0.0169; 0.2519 0.5082 0.2710", "Zr": "0.9927 0.0064 0.5282; 0.0046 0.2446 0.2760; 0.0073 0.2488 0.7747; 0.9938 0.5033 0.0249; 0.9921 0.5014 0.5278; 0.9951 0.7381 0.2866; 0.0092 0.7471 0.7785; 0.2606 0.0070 0.2804; 0.2529 0.0044 0.7755; 0.2419 0.2450 0.0273; 0.2440 0.2529 0.5205; 0.2547 0.4978 0.7716; 0.2591 0.7407 0.0126; 0.2441 0.7455 0.5202; 0.4878 0.0025 0.0274; 0.4913 0.0031 0.5293; 0.5083 0.2443 0.2819; 0.5079 0.2463 0.7747; 0.4946 0.4984 0.0247; 0.4926 0.5018 0.5241; 0.5100 0.7426 0.2775; 0.5103 0.7413 0.7754; 0.7598 0.0016 0.2754; 0.7551 0.0029 0.7773; 0.7388 0.2425 0.0291; 0.7434 0.2459 0.5272; 0.7563 0.4993 0.2735; 0.7591 0.5037 0.7788; 0.7457 0.7480 0.0271; 0.7438 0.7486 0.5282", "O": "0.1407 0.1048 0.1462; 0.1061 0.1153 0.3968; 0.1467 0.1206 0.6453; 0.1056 0.1205 0.8920; 0.0838 0.3578 0.1253; 0.1568 0.3596 0.3773; 0.0928 0.3673 0.6322; 0.1641 0.3592 0.8786; 0.1398 0.6517 0.1493; 0.0998 0.6191 0.4065; 0.1490 0.6214 0.6501; 0.1102 0.6155 0.8987; 0.1588 0.8561 0.3585; 0.0875 0.8635 0.6291; 0.1561 0.8646 0.8912; 0.3929 0.1356 0.1520; 0.3580 0.1316 0.4044; 0.3960 0.1296 0.6542; 0.3520 0.1262 0.9026; 0.3338 0.3956 0.1217; 0.4109 0.3803 0.3867; 0.3414 0.3863 0.6314; 0.4130 0.3831 0.8797; 0.4043 0.6422 0.1357; 0.3576 0.6354 0.3939; 0.3971 0.6351 0.6421; 0.3608 0.6248 0.8892; 0.3228 0.8948 0.1235; 0.4140 0.8897 0.3762; 0.3330 0.8910 0.6248; 0.4083 0.8786 0.8819; 0.6418 0.1117 0.1488; 0.6068 0.1111 0.3988; 0.6455 0.1160 0.6477; 0.6005 0.1142 0.8991; 0.5861 0.3584 0.1314; 0.6634 0.3555 0.3765; 0.5890 0.3590 0.6268; 0.6637 0.3607 0.8791; 0.6491 0.6171 0.1474; 0.6061 0.6113 0.3969; 0.6476 0.6164 0.6486; 0.6091 0.6153 0.8983; 0.5917 0.8626 0.1293; 0.6656 0.8549 0.3753; 0.5866 0.8592 0.6288; 0.6614 0.8597 0.8805; 0.8860 0.1355 0.1481; 0.8549 0.1322 0.3960; 0.8962 0.1375 0.6440; 0.8497 0.1424 0.8902; 0.8346 0.3887 0.1238; 0.9105 0.3884 0.3787; 0.8378 0.3902 0.6286; 0.9173 0.3975 0.8732; 0.8954 0.6240 0.1527; 0.8536 0.6327 0.3983; 0.8975 0.6356 0.6492; 0.8580 0.6361 0.9010; 0.8655 0.8754 0.1380; 0.9110 0.8880 0.3859; 0.8346 0.8936 0.6274; 0.9075 0.8898 0.8742"}}, "run_times": ["tighter r²SCAN+rVV10 relaxations of the phases in our DFT code, 12 runs (95 atoms): 108 to 147 s each on 8 vCPUs (Intel Xeon).", "one route's r²SCAN+rVV10 relaxations and elastic bands in our DFT code, with starts and steps from PET-MAD, 3 runs (95 atoms): 1,864 to 4,938 s each on 8 vCPUs (Intel Xeon).", "a search for paths with PET-MAD, and its r²SCAN+rVV10 saddles in our DFT code, 2 runs (95 atoms): 874 to 1,049 s each on 16 vCPUs (Intel Xeon 6975P-C).", "r²SCAN+rVV10 single points in our DFT code, with a search for lower electronic states and Bader charges (95 atoms): 975 s on 16 vCPUs (Intel Xeon 6975P-C).", "the phases, bands and saddle relaxed again in r²SCAN, in our DFT code, with steps from PET-MAD (95 atoms): 1,417 s on 8 vCPUs (AMD EPYC).", "tighter r²SCAN relaxations of the phases in our DFT code (95 atoms): 312 s on 8 vCPUs (AMD EPYC).", "r²SCAN single points in our DFT code, with a search for lower electronic states (95 atoms): 351 s on 16 vCPUs (Intel Xeon).", "the phases, bands and saddle relaxed again in PBEsol, in our DFT code, with steps from PET-MAD (95 atoms): 2,229 s on 8 vCPUs (Intel Xeon).", "tighter PBEsol relaxations of the phases in our DFT code (95 atoms): 250 s on 8 vCPUs (Intel Xeon).", "PBEsol single points in our DFT code, with a search for lower electronic states (95 atoms): 147 s on 16 vCPUs (AMD EPYC 9755).", "the phases, bands and saddle relaxed again in LDA, in our DFT code, with steps from PET-MAD (95 atoms): 2,259 s on 8 vCPUs (Intel Xeon).", "tighter LDA relaxations of the phases in our DFT code (95 atoms): 159 s on 8 vCPUs (AMD EPYC).", "LDA single points in our DFT code, with a search for lower electronic states (95 atoms): 66 s on 16 vCPUs (AMD EPYC).", "HSE06 single points in our DFT code, with a search for lower electronic states (95 atoms): 53 s on one H100.", "r²SCAN+rVV10 single points in our DFT code, with a search for lower electronic states and Berry phases (95 atoms): 2,314 s on 16 vCPUs (Intel Xeon Platinum 8259CL).", "r²SCAN single points in our DFT code, with a search for lower electronic states and Berry phases (95 atoms): 1,014 s on 16 vCPUs (AMD EPYC).", "PBEsol single points in our DFT code, with a search for lower electronic states and Berry phases (95 atoms): 320 s on 16 vCPUs (Intel Xeon).", "LDA single points in our DFT code, with a search for lower electronic states and Berry phases (95 atoms): 214 s on 16 vCPUs (AMD EPYC).", "r²SCAN+rVV10 single points in our DFT code, with a search for lower electronic states, 2 runs (95 atoms): 140 to 205 s each on 16 vCPUs (AMD EPYC, Intel Xeon 6975P-C)."]}